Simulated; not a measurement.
{"formula": "BaH2P2O6·2H2O", "space_group": "C222_1", "property": "Bader charges", "method": {"name": "r²SCAN, with Bader's analysis of the density", "program": "our DFT code", "known_error": "In our tests on over 100 crystals, our DFT code's and VASP's mean charges of an element differed by 0.01 e in the median, and by about 0.3 e at most, in perchlorates, where our DFT code's match a calculation with all the electrons."}, "notes": ["Sites are numbered by element in the order of the structure's list, and are given only where an element's atoms differ by 0.05 e or more.", "A Bader charge is not an oxidation state: in a salt it's usually smaller, and in an alloy it also counts how the atoms share the space.", "Our own script averages the atoms' charges, and gives any maximum of the density on a bond between two like atoms of a non-metal or metalloid to those atoms.", "The remaining notes are on the crystal's structure and ground state.", "The gap in r²SCAN is typically 20 to 30% too narrow, by our tests."], "structure": {"cell": {"a": 6.174, "b": 9.141, "c": 12.957}, "sites": [["Ba", "4a", 0.0887, 0, 0], ["H", "8c", 0.0417, 0.3465, 0.9343], ["H", "8c", 0.0735, 0.3576, 0.0507], ["H", "8c", 0.2477, 0.2583, 0.755], ["P", "8c", 0.1764, 0.476, 0.2429], ["O", "8c", 0.0184, 0.3104, 0.5014], ["O", "8c", 0.2315, 0.4787, 0.1292], ["O", "8c", 0.2446, 0.1033, 0.1921], ["O", "8c", 0.2389, 0.1655, 0.7993]], "relaxed_in": "r²SCAN", "starting_structure": "a calculated one from the Open Quantum Materials Database"}, "values": {"mean_charges_e": {"Ba": 1.73, "H": 0.63, "P": 3.03, "O": -1.45}, "charges_of_unlike_sites_e": {"H1": 0.6, "H2": 0.62, "H3": 0.67, "O1": -1.25, "O2": -1.54, "O3": -1.53, "O4": -1.48}, "mean_basin_volumes_Å3": {"Ba": 24.8, "H": 1.7, "P": 5.5, "O": 17.1}}, "ground_state": {"method": "r²SCAN", "program": "our DFT code", "energy_above_hull_meV_per_atom": 49, "magnetic_order": "none"}, "run_times": {"this_property": ["Our DFT code, r²SCAN single point with Bader charges (34 atoms, 96 k-points): 80 s on 16 vCPUs (Intel Xeon)."]}}